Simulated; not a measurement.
{"formula": "RuSn2", "space_group": "I4/mcm", "property": "electric field gradients and quadrupole couplings", "method": {"name": "r²SCAN", "program": "dft", "known_error": "In our tests on 74 crystals, 83 quadrupole couplings of various elements lay typically 10% from the measured ones, and within 25% four times in five, though small ones can be far off."}, "notes": ["The gradients are for atoms at rest. Vzz is the tensor's principal value of largest size. A coupling is the size of eQVzz/h, for the isotope's tabulated quadrupole moment Q (Stone, IAEA, INDC(NDS)-0833, 2021).", "Spin–orbit coupling is left out, which can move the gradients at and beside Sn. In our tests it moved some heavy elements' by next to nothing, and Bi's in Bi₂Se₃ by over half."], "caution": "Some of these results are doubtful; see the notes after them.", "values": {"sites": {"Ru": {"Vzz_1e21_V_per_m2": -1.83, "asymmetry": 0.0, "Vzz_axis": "along c (towards a neighbouring Ru)", "isotope": "101Ru", "quadrupole_coupling_size_MHz": 20.4, "highest_NQR_line_MHz": 6.11}, "Sn": {"Vzz_1e21_V_per_m2": -11.9, "asymmetry": 0.3}}}, "structure": {"cell": {"a": 6.378, "c": 5.774}, "sites": [["Ru", "4a", 0, 0, 0.25], ["Sn", "8h", 0.1632, 0.6632, 0]], "relaxed_in": "r²SCAN", "starting_structure": "a calculated one from the Materials Project"}, "ground_state": {"method": "r²SCAN", "program": "dft", "energy_above_hull_meV_per_atom": 68, "magnetic_order": "none"}, "notes_on_the_results": {"notes": ["At Ru, a coarser mesh of k-points changes the gradient by 6%.", "By Löwdin's projections, Ru's d orbitals hold 7.61 electrons, and dxy + dx²−y² − (dxz + dyz)/2 − dz² is +0.17, with z along the axis of Vzz. These counts move charge from anions to cations, so they compare only between sites with like neighbours, and to about 0.03 electron. A positive imbalance makes Vzz more positive, but uneven p orbitals, which aren't counted, often outweigh it.", "At Sn, a coarser mesh of k-points may change the gradient by up to a quarter, or by 0.04 × 10²¹ V/m² where it is small."]}, "run_times": {"this_property": ["r²SCAN single point with electric field gradients (6 atoms, 15×15×15 k-mesh): 7 s on 16 vCPUs (AMD EPYC).", "r²SCAN single point with electric field gradients (6 atoms, 12×12×12 k-mesh): 17 s on 4 vCPUs (AMD EPYC).", "r²SCAN single point (6 atoms, 9×9×9 k-mesh): 12 s on 4 vCPUs (AMD EPYC).", "Together these used 3.8 vCPU-minutes."]}}